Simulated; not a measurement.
{"formula": "Cu5Ge2", "space_group": "Cmcm", "property": "orbital make-up of the electronic states", "method": {"name": "r²SCAN, with Löwdin's projections of the states", "program": "our DFT code", "known_error": "In our tests on 61 crystals, our DFT code and VASP agreed within 0.05 eV on a centre and 1 point on a share nine times in ten, but another choice of orbitals often changes a share by 10 to 60% of itself, and typically moves a centre by 0.1 eV, or by 0.3 for an early metal's d and 0.7 for a metal's p."}, "notes": ["Our DFT code projects the states on free atoms' orbitals, made orthogonal by Löwdin's method, and our own script averages over energy, so counts and shares are approximate.", "A shell's centre is the mean energy of the middle 80% of its filled states, over all its element's atoms, and its marks are the means around their 10% and 90% points. Its count includes its share of the bonds, so a formally empty shell has one too.", "Energies are from the Fermi level, and states are counted down to −12 eV, or −17 for Ge 4s and Ge 4p. A shell may have gaps between its marks, so its centre is a mean and needn't be a level. Weight in a distant band can pull a mark far out, and the centre too.", "Densities of states are of both spins, and are converged to about 5%, except beside narrow peaks and in dips. Those at the Fermi level are averaged over about 0.1 eV, so beside a steep edge they take in its tail.", "The rest of the states lies in shells that aren't named, such as most elements' outer s, or in no orbital, as between the atoms. Most metals' empty p shells aren't projected on, so their neighbours' counts and shares take in part of that weight."], "caution": "The crystal's structure or ground state is in some doubt; see the notes after the results.", "values": {"filled_shells": {"Cu 3d": {"electrons_per_atom": 9.7, "centre_eV": -3.35, "lower_mark_eV": -4.7, "upper_mark_eV": -2.1}, "Ge 4s": {"electrons_per_atom": 1.6, "centre_eV": -8.59, "lower_mark_eV": -11.1, "upper_mark_eV": -2.0}, "Ge 4p": {"electrons_per_atom": 3.2, "centre_eV": -3.68, "lower_mark_eV": -7.0, "upper_mark_eV": -0.6}}, "states_at_the_fermi_level_per_eV_per_atom": 0.34, "mean_states_per_eV_per_atom_in_ranges_from_the_fermi_level": {"−1.5 to 0 eV": 0.42, "−0.3 to 0 eV": 0.34, "0 to 0.3 eV": 0.32, "0 to 1.5 eV": 0.27}, "shares_at_the_fermi_level_percent": {"Ge 4p": 46, "Cu 3d": 26, "Ge 4s": 5, "the rest": 22}, "states_at_the_fermi_level_per_eV_per_atom_of_its_element": {"Cu 3d": 0.12, "Ge 4s": 0.064, "Ge 4p": 0.55}}, "structure": {"cell": {"a": 3.691, "b": 27.29, "c": 3.683}, "sites": [["Cu", "4c", 0, 0.0323, 0.25], ["Cu", "4c", 0, 0.25, 0.25], ["Cu", "4c", 0, 0.468, 0.25], ["Cu", "4c", 0, 0.5967, 0.25], ["Cu", "4c", 0, 0.8148, 0.25], ["Ge", "4c", 0, 0.6851, 0.25], ["Ge", "4c", 0, 0.9038, 0.25]], "relaxed_in": "r²SCAN", "starting_structure": "a calculated one from the Alexandria database"}, "ground_state": {"method": "r²SCAN", "program": "our DFT code", "energy_above_hull_meV_per_atom": 73, "magnetic_order": "none"}, "notes_on_the_results": {"notes": ["Within 1.5 eV of the Fermi level the density of states, per eV and atom and averaged over about 0.1 eV, is highest (0.50) at the lower end of that range. Within 1.5 eV of the Fermi level it is lowest (0.22) at +1.30 eV.", "The remaining notes are on the crystal's structure and ground state.", "Learned potentials relaxed some other structures of this formula and put them higher, and DFT didn't calculate them, so one may still be lower."]}, "run_times": {"this_property": ["Our DFT code, r²SCAN single point with density of states (14 atoms, 10×10×10 k-mesh, 18×18×18 k-mesh for the density of states): 2.1 min on 16 vCPUs (AMD EPYC)."]}}